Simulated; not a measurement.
{"formula": "RbPuSn2Br8", "space_group": "P-1", "property": "relaxed structure and formation energy", "method": {"name": "r²SCAN+rVV10", "program": "dft", "known_error": "On compounds of Pa to Cm in our tests, with or without rVV10, it missed over 50 measured formation enthalpies by 0.07 to 0.08 eV per atom and 147 volumes by 2.2% on average."}, "notes": ["A learned potential took the relaxation's first steps, and DFT finished it. No distortion of lower symmetry was looked for, except any that an order of spins or orbitals brings, so the crystal may be unstable against one.", "The values with spin–orbit coupling rest on a further run, with no atom moved and the spins started along c. All the others leave it out. With Pa to Cm we haven't tested the coupling's effect on the formation energy against measurement, and it can differ much between functionals and between programs.", "The hull is built from a list of measured and predicted phases of these elements, in the same method. Most of those were relaxed by a learned potential and then loosely by DFT, which in a few left the potential's cell as it was.", "In our tests the cohesive energies of Th to Cm missed by up to 1 eV per atom.", "The density takes Pu's mass number as 244.", "A label such as Pu1 counts that element's sites, in the structure's order.", "Our list of phases has no other structure of this formula, so none was compared.", "A partly filled 5f shell has several states in r²SCAN, and a calculation can end in one that is up to 0.1 eV per atom above the lowest, with another gap and another ranking of the magnetic orders. An order of the 5f electrons can distort a crystal far more here than it really does: in our tests it strained a cubic one by 3.5%.", "The moments on plutonium are the spins alone, without the orbital moment, which opposes the spin and is usually as large or larger. The real moments on plutonium, and their order, may be quite different, or they may vanish. With five 5f electrons plutonium's real moment is about 1 μB at most, and with six it is zero, so a larger spin here doesn't mean a larger real moment.", "Plutonium has no stable isotope, so this crystal is radioactive.", "With spin–orbit coupling a gap in r²SCAN+rVV10 is usually too narrow, so it needn't be nearer the real one than the gap without.", "r²SCAN+rVV10 can choose the wrong magnetic order, or give one to a crystal that really has none."], "caution": "Some of these results are doubtful; see the notes after them.", "values": {"formation_energy_eV_per_atom": -1.351, "energy_above_hull_meV_per_atom": 68, "cohesive_energy_eV_per_atom": 3.29, "band_gap_eV": 0.95, "gap_is_direct": true, "least_direct_gap_eV": 0.95, "density_g_per_cm3": 4.74, "volume_Å3_per_atom": 35.22, "magnetic_order": "ferromagnetic", "kind_of_order_is_decided_in_this_method": false, "net_moment_μB_per_formula_unit": 5.0, "formation_energy_with_spin_orbit_eV_per_atom": -1.335, "band_gap_with_spin_orbit_eV": 0.72, "dimensions_of_bonding": 3, "is_polar": false, "nearest_neighbours_Å": {"Sn–Br": 2.7, "Pu–Br": 2.81, "Rb–Br": 3.26}, "neighbours": {"Rb": "8 Br at 3.26 to 3.83 Å", "Pu1 and Pu2": "6 Br at 2.81 to 2.91 Å [PuBr₆ octahedron, angles 83 to 97°]", "Sn1": "5 Br at 2.70 to 3.20 Å", "Sn2": "5 Br at 2.72 to 3.29 Å [1 more Br at 3.56 Å]", "Br1 and Br7": "1 Sn at 2.79 to 2.81 Å and 1 Pu at 2.86 to 2.91 Å", "Br2, Br3, Br6 and Br8": "1 Pu at 2.81 to 2.89 Å, 1 Sn at 2.87 to 3.12 Å and 1 Rb at 3.26 to 3.52 Å", "Br4 and Br5": "2 Sn (1 at 2.70 to 2.72 and 1 at 3.20 to 3.29 Å) and 2 Rb at 3.39 to 3.83 Å"}, "lowest_mixture_of_other_formulas": [{"formula": "RbSn2Br5", "space_group": "I4/mcm", "share_of_atoms": 0.667, "formation_energy_eV_per_atom": -1.161, "structure_is_from": "the Materials Project"}, {"formula": "PuBr3", "space_group": "C2/m", "share_of_atoms": 0.333, "formation_energy_eV_per_atom": -1.936, "structure_is_from": "the Materials Project"}], "energy_above_that_mixture_meV_per_atom": 68}, "structure": {"cell": {"a": 9.478, "b": 10.783, "c": 9.82, "alpha": 67.34, "beta": 93.92, "gamma": 69.8}, "sites": [["Rb", "2i", 0.1182, 0.4879, 0.7558], ["Pu", "1b", 0, 0, 0.5], ["Pu", "1d", 0.5, 0, 0], ["Sn", "2i", 0.1701, 0.7651, 0.1286], ["Sn", "2i", 0.4271, 0.2614, 0.3779], ["Br", "2i", 0.1261, 0.9669, 0.2539], ["Br", "2i", 0.1578, 0.1925, 0.4633], ["Br", "2i", 0.1805, 0.1345, 0.8705], ["Br", "2i", 0.2253, 0.5586, 0.4143], ["Br", "2i", 0.248, 0.4645, 0.0984], ["Br", "2i", 0.2686, 0.753, 0.7174], ["Br", "2i", 0.4629, 0.0521, 0.2671], ["Br", "2i", 0.4898, 0.7182, 0.1726]], "relaxed_in": "r²SCAN+rVV10", "before_relaxation": {"source": "a calculated one from the Alexandria database", "space_group": "P-1", "cell": {"a": 6.931, "b": 7.282, "c": 9.444, "alpha": 86.17, "beta": 87.67, "gamma": 88.05}, "sites": [["Rb", "1a", 0, 0, 0], ["Pu", "1b", 0, 0, 0.5], ["Sn", "2i", 0.4901, 0.4866, 0.2487], ["Br", "2i", 0.2397, 0.3244, 0.4736], ["Br", "2i", 0.2426, 0.835, 0.2869], ["Br", "2i", 0.2599, 0.857, 0.7148], ["Br", "2i", 0.268, 0.3809, 0.037]]}}, "notes_on_the_results": {"notes": ["The crystal's relaxation began in space group P-1 with 12 atoms in the primitive cell, and didn't keep that symmetry.", "Through its 6 Br, each Pu shares corners with 6 Sn. Through its 5 Br, each Sn shares an edge with 1 Sn, and corners with 3 Pu. That count leaves out Rb.", "The formation energy is relative to bcc Rb, distorted δ-Pu (not its usual form, antiferromagnetic in r²SCAN+rVV10, unlike the real metal), grey Sn and solid Br₂.", "The magnetic order is undecided, since the lowest states are too close to rank with confidence.", "The band gap is direct, at Γ. Both edges of the gap belong to the majority spin. The valence bands are as high at the zone-boundary point k = (0.5, 0.5, 0.5), to within 0.01 eV. r²SCAN puts the filled 5f levels of plutonium too high and the empty ones too low, so the real gap may be much wider than r²SCAN's, as it was by 1.5 to 2 eV in our tests of three dioxides. Here k is in the reciprocal axes of the conventional cell."]}, "run_times": {"relaxation_and_ground_state": ["The learned potential PET-OMat, first guess at the structure, which DFT may not use (12 atoms): 8 s on 4 vCPUs (Intel Xeon).", "r²SCAN+rVV10 single point, 23 runs (spin-polarised): from 28 s (12 atoms, 48 k-points, light settings) to 4.6 min (24 atoms, 24 k-points, light settings) on 16 vCPUs (Intel Xeon), summing to 34 min.", "r²SCAN+rVV10 single point, 5 runs (12 atoms, spin-polarised, light settings): from 2.0 min to 2.7 min (both of those: 18 k-points) on 4 vCPUs (Intel Xeon), summing to 13 min.", "r²SCAN+rVV10 relaxation, 13 runs (spin-polarised): from 1.7 min (12 atoms, 24 k-points, 2 steps) to 24 min (24 atoms, 12 k-points, 20 steps) on 16 vCPUs (Intel Xeon), summing to 2.5 h.", "r²SCAN+rVV10 relaxation, 4 runs (24 atoms, spin-polarised): from 13 min (3×3×3 k-mesh, 2 steps) to 42 min (12 k-points, 26 steps) on 32 vCPUs (Intel Xeon), summing to 92 min.", "r²SCAN+rVV10 relaxation, with its SCF unconverged, 5 runs (24 atoms, spin-polarised): from 3.6 min (12 k-points) to 50 min (12 k-points, 20 steps) on 16 vCPUs (Intel Xeon), summing to 78 min.", "r²SCAN+rVV10 relaxation, unconverged (24 atoms, 12 k-points, spin-polarised, 30 steps): 86 min on 32 vCPUs (Intel Xeon).", "r²SCAN+rVV10 single point with band energies, 2 runs (24 atoms, 4×4×4 k-mesh, spin-polarised): 10 min (bands at 29 k-points) and 12 min (bands at 124 k-points) on 32 vCPUs (Intel Xeon).", "r²SCAN+rVV10 single point with band energies (24 atoms, 3×3×3 k-mesh, bands at 18 k-points, spin-polarised): 9.8 min on 16 vCPUs (Intel Xeon).", "r²SCAN+rVV10+SOC single point with band energies, 2 runs (24 atoms, 3×3×3 k-mesh): 42 min (bands at 18 k-points) and 2.9 h (with a search for the band edges over many further k-points) on 16 vCPUs (Intel Xeon).", "Together these used 237 vCPU-hours."]}}